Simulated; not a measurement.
{"formula": "YIrGe2", "space_group": "Immm", "property": "phonon spectrum", "method": {"name": "harmonic phonons by finite displacements in r²SCAN", "program": "The DFT code for the forces and phonopy 4.13 for the interpolation, with our own scripts for the force constants and sums", "known_error": "In our tests on crystals that r²SCAN makes metals without moments, the entropy at 298 K was typically 2% from the measured one and at worst 13% too low (13 crystals), the highest optical frequency at Γ, without any longitudinal shift, typically 4% and at worst 14% (14), and the zone's boundary wasn't tested."}, "notes": ["The force constants are from frozen waves at 10 distinct wavevectors, on a superlattice that is at least 17 Å across.", "The k-mesh stands for a supercell 41 Å across, and not the 48 or more that we aim at in a metal, to keep within our limits on one calculation's memory and time.", "The electrons are smeared by 0.15 eV, which weakens any anomaly that comes from the Fermi surface.", "The sums over the modes are given whether or not the crystal survives to each temperature, and leave out anharmonicity, thermal expansion and the electrons' part.", "The k-points can move a metal's low modes far: in our tests a denser mesh raised one by half in one metal, and made a large imaginary one real in another.", "An instability that the Fermi surface causes between the calculated wavevectors could be missed, as could a weak one to a uniform strain.", "The Debye temperature is that of a Debye spectrum with the same mean frequency, and can lie far from the usual one, which rests on the sound waves.", "The dispersion's lines are in the reciprocal axes of the conventional cell, and run from Γ up to the wave that doubles the primitive cell. A point with * is interpolated, which is least sure for the lowest branches, and can make a real mode imaginary.", "Wavevectors q are in the reciprocal axes of the conventional cell.", "The values leave out spin–orbit coupling."], "structure": {"cell": {"a": 4.267, "b": 8.836, "c": 16.075}, "sites": [["Y", "4g", 0, 0.2396, 0], ["Y", "4i", 0, 0, 0.2058], ["Ir", "8l", 0, 0.2485, 0.3546], ["Ge", "4i", 0, 0, 0.4224], ["Ge", "4j", 0.5, 0, 0.0767], ["Ge", "8l", 0, 0.346, 0.201]], "relaxed_in": "r²SCAN", "starting_structure": "a calculated one from the Materials Project"}, "values": {"has_imaginary_modes": false, "highest_frequency_cm-1": 271, "optical_frequencies_at_gamma_cm-1": [66, 80, 81, 86, 90, 91, 93, 94, 101, 102, 107, 110, 111, 113, 118, 124, 128, 130, 131, 132, 135, 137, 150, 160, 165, 172, 172, 174, 181, 189, 190, 192, 220, 224, 231, 233, 236, 237, 244, 247, 249, 252, 256, 263, 265], "frequencies_at_zone_boundary_cm-1": {"q = (0, 0, 1)": [33, 48, 56, 67, 79, 80, 83, 87, 92, 94, 94, 95, 98, 103, 108, 112, 113, 116, 116, 124, 128, 129, 129, 132, 133, 144, 153, 164, 176, 176, 179, 187, 187, 190, 200, 217, 223, 230, 231, 233, 239, 246, 246, 249, 252, 257, 262, 265], "q = (0, 1/2, 1/2)": [46, 50, 53, 60, 76, 81, 88, 91, 92, 95, 96, 100, 101, 107, 108, 113, 116, 117, 124, 124, 126, 128, 130, 135, 140, 142, 154, 158, 162, 176, 177, 179, 185, 194, 203, 203, 221, 234, 237, 239, 239, 245, 247, 250, 250, 260, 261, 261], "q = (1/2, 0, 1/2)": [64, 65, 82, 91, 91, 93, 95, 97, 98, 100, 107, 107, 111, 113, 113, 115, 117, 119, 120, 122, 124, 139, 139, 140, 142, 147, 149, 157, 163, 163, 163, 168, 170, 191, 206, 208, 214, 234, 234, 234, 235, 237, 245, 256, 258, 267, 268, 270], "q = (1/2, 1/2, 0)": [66, 80, 81, 82, 91, 92, 101, 103, 104, 104, 106, 109, 109, 112, 112, 114, 116, 120, 121, 124, 126, 132, 138, 141, 149, 149, 150, 151, 153, 156, 163, 168, 172, 194, 200, 201, 214, 233, 233, 234, 235, 243, 248, 257, 261, 266, 268, 270]}, "dispersion_cm-1": {"(ζ, 0, 0)": {"ζ = 0": [0, 0, 0, 66, 80, 81, 86, 90, 91, 93, 94, 101, 102, 107, 110, 111, 113, 118, 124, 128, 130, 131, 132, 135, 137, 150, 160, 165, 172, 172, 174, 181, 189, 190, 192, 220, 224, 231, 233, 236, 237, 244, 247, 249, 252, 256, 263, 265], "ζ = 1/2*": [61, 68, 83, 90, 91, 93, 95, 96, 98, 102, 108, 108, 110, 112, 113, 115, 115, 118, 121, 123, 125, 136, 140, 141, 141, 147, 151, 153, 163, 163, 164, 168, 171, 190, 207, 207, 214, 234, 234, 235, 235, 237, 244, 256, 258, 267, 268, 269], "ζ = 1": [33, 48, 56, 67, 79, 80, 83, 87, 92, 94, 94, 95, 98, 103, 108, 112, 113, 116, 116, 124, 128, 129, 129, 132, 133, 144, 153, 164, 176, 176, 179, 187, 187, 190, 200, 217, 223, 230, 231, 233, 239, 246, 246, 249, 252, 257, 262, 265]}, "(0, ζ, 0)": {"ζ = 0": [0, 0, 0, 66, 80, 81, 86, 90, 91, 93, 94, 101, 102, 107, 110, 111, 113, 118, 124, 128, 130, 131, 132, 135, 137, 150, 160, 165, 172, 172, 174, 181, 189, 190, 192, 220, 224, 231, 233, 236, 237, 244, 247, 249, 252, 256, 263, 265], "ζ = 1/2*": [45, 51, 52, 64, 74, 80, 82, 91, 94, 95, 101, 102, 102, 106, 110, 113, 114, 116, 122, 125, 127, 128, 129, 135, 141, 143, 154, 159, 159, 176, 178, 179, 184, 194, 203, 203, 221, 235, 237, 238, 239, 246, 247, 250, 250, 260, 261, 261], "ζ = 1": [33, 48, 56, 67, 79, 80, 83, 87, 92, 94, 94, 95, 98, 103, 108, 112, 113, 116, 116, 124, 128, 129, 129, 132, 133, 144, 153, 164, 176, 176, 179, 187, 187, 190, 200, 217, 223, 230, 231, 233, 239, 246, 246, 249, 252, 257, 262, 265]}, "(0, 0, ζ)": {"ζ = 0": [0, 0, 0, 66, 80, 81, 86, 90, 91, 93, 94, 101, 102, 107, 110, 111, 113, 118, 124, 128, 130, 131, 132, 135, 137, 150, 160, 165, 172, 172, 174, 181, 189, 190, 192, 220, 224, 231, 233, 236, 237, 244, 247, 249, 252, 256, 263, 265], "ζ = 1/2*": [20, 29, 47, 63, 79, 79, 83, 87, 92, 92, 92, 98, 103, 108, 112, 113, 116, 118, 121, 123, 125, 129, 130, 131, 141, 144, 156, 165, 173, 174, 181, 182, 188, 191, 196, 219, 224, 230, 231, 234, 239, 244, 247, 249, 252, 257, 262, 265], "ζ = 1": [33, 48, 56, 67, 79, 80, 83, 87, 92, 94, 94, 95, 98, 103, 108, 112, 113, 116, 116, 124, 128, 129, 129, 132, 133, 144, 153, 164, 176, 176, 179, 187, 187, 190, 200, 217, 223, 230, 231, 233, 239, 246, 246, 249, 252, 257, 262, 265]}}, "density_of_states": {"bin_width_cm-1": 20, "percent_of_modes": [0, 1, 2, 6, 12, 18, 13, 7, 9, 5, 4, 9, 9, 5]}, "mean_frequency_cm-1": 155, "mean_frequency_by_element_cm-1": {"Y": 134, "Ir": 127, "Ge": 180}, "debye_temperature_of_the_mean_frequency_K": 298, "widest_gap_cm-1": 6, "branch_groups": [{"branches": 37, "range_cm-1": [0, 224], "kinetic_energy_percent": {"Ge": 41, "Y": 30, "Ir": 29}}, {"branches": 11, "range_cm-1": [230, 271], "kinetic_energy_percent": {"Ge": 81, "Ir": 11}}], "zero_point_energy_meV_per_atom": 28.9, "vibrational_free_energy_meV_per_atom": {"50 K": 28, "100 K": 24, "200 K": 4, "298 K": -27, "600 K": -166, "1000 K": -410}, "vibrational_entropy_J_per_K_mol_atoms": {"50 K": 3.5, "100 K": 12.1, "200 K": 25.8, "298 K": 35.0, "600 K": 52.0, "1000 K": 64.6}, "isochoric_heat_capacity_J_per_K_mol_atoms": {"50 K": 7.9, "100 K": 16.7, "200 K": 22.2, "298 K": 23.7, "600 K": 24.6, "1000 K": 24.8}, "isochoric_specific_heat_at_298_K_J_per_g_K": 0.222, "mean_on_site_force_constant_N_per_m": {"Y": 104, "Ir": 216, "Ge": 157}, "rms_displacement_along_one_axis_at_298_K_Å": {"Y": 0.081, "Ir": 0.065, "Ge": 0.079}, "rms_displacement_along_one_axis_at_0_K_Å": {"Y": 0.04, "Ir": 0.029, "Ge": 0.04}, "rms_displacement_by_axis_at_298_K_Å": {"Y": {"a": 0.08, "b": 0.081, "c": 0.081}, "Ir": {"a": 0.068, "b": 0.059, "c": 0.068}, "Ge": {"a": 0.09, "b": 0.069, "c": 0.077}}}, "ground_state": {"method": "r²SCAN", "program": "dft", "energy_above_hull_meV_per_atom": 0, "magnetic_order": "none"}, "notes_on_the_results": {"notes": ["The zone's boundary is listed only where a wave doubles the cell. The softest mode there has 53% of its kinetic energy on Ir, 35% on Ge and 12% on Y, and moves the atoms mostly along a."]}, "run_times": {"this_property": ["r²SCAN single point (16 atoms, 192 k-points): 25 s on 4 vCPUs (AMD EPYC).", "r²SCAN single point, 127 runs: from 18 s (16 atoms, 192 k-points) to 9.2 min (96 atoms, 32 k-points) on 16 vCPUs, summing to 5.5 h.", "phonopy, phonon spectrum and thermal properties from given force constants (16 atoms): 3 s on 4 vCPUs (AMD EPYC).", "phonopy, phonon density of states from given force constants (16 atoms): 3 s on 4 vCPUs (AMD EPYC).", "phonopy, phonon dispersion from given force constants (16 atoms): 2 s on 4 vCPUs (AMD EPYC).", "Together these used 87 vCPU-hours."]}}